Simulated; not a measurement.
{"subject": "β-Ga₂O₃ with V on 4.17% of the Ga sites (1.6×10²¹ cm⁻³)", "series": ["Dopants on 4.17% of the Ga sites of β-Ga₂O₃ (1.6×10²¹ cm⁻³)", "V on Ga in β-Ga₂O₃"], "host": {"name": "β-Ga₂O₃", "space_group": "C2/m", "conventional_vectors_ang": {"a": [12.256, 0.0, 0.005], "b": [0.0, 3.04, 0.0], "c": [-1.389, 0.0, 5.641]}, "about": "Its lattice was relaxed beforehand in our DFT code, with r²SCAN.", "conduction_edge_at": "Γ", "valence_edge_at": "a point 0.70 Å⁻¹ from Γ"}, "cell": {"about": "One neutral dopant in a periodic cell with the undoped lattice, so the dopants form an ordered array, all of them substitutional, with no pairs, clusters or compensating defects. It doesn't show whether so much can be dissolved, or how much of it would be active in a real sample. In particular, one neutral dopant can't form a negative DX centre by taking another's electron.", "formula": "Ga23O36V", "nearest_dopants_apart_ang": 8.7, "vectors_ang": [[4.74, 4.56, 5.643], [-4.74, 4.56, -5.643], [-7.517, 4.56, 5.638]]}, "structure": {"method": "r²SCAN in VASP 6.6.1 (our patched build), on a k-mesh of 3×3×3, through Γ, with our own optimiser. PBEsol first relaxed 12 starts with no symmetry in a cell of 60 atoms: the dopant on each of the 2 distinct sites, and on the best one or two, with its neighbours moved out or in, with a bond broken in either of two ways, and shaken. r²SCAN then relaxed the lowest few there, each with the symmetry that it nearly had, and the best once more with no symmetry and a bond stretched. That search was repeated in a cell of 30 atoms, where free electrons cost more, and its best form, if new, was tried too. A form with less symmetry is taken only if it's lower by about 0.03 eV. In r²SCAN, a dopant whose valence differs from the replaced atom's began with a moment, and unless one is given lost it, or was lower without it. A hybrid's own relaxation, which wasn't run, might trap a carrier that this leaves free.", "known_error": "The search can miss a lower form for a dopant with two or more spare electrons. ", "site": "Ga 4i, beside 6 O", "point_group": "m", "keeps_the_site's_symmetry": true, "dopant's_move_ang": 0.02, "bonds_ang": ["O 1.940", "O 1.983", "O 1.983", "O 2.037", "O 2.091", "O 2.091"], "moment_bohr_magnetons": 2.0, "the_replaced_atom's_bonds_ang": ["O 1.938", "O 1.945", "O 1.945", "O 2.012", "O 2.073", "O 2.073"], "atoms_near_the_dopant_ang": ["V 0.000 0.000 0.000", "O 1.910 0.000 0.343", "O -0.388 1.541 1.187", "O -0.388 -1.540 1.187", "O -1.914 0.000 -0.696", "O 0.152 1.556 -1.388", "O 0.152 -1.556 -1.388", "Ga -0.017 3.045 0.017", "Ga -0.017 -3.045 0.017", "Ga -1.737 1.524 -2.081", "Ga -1.737 -1.524 -2.081", "Ga -3.238 0.000 0.627", "Ga 0.096 1.524 2.953", "Ga 0.096 -1.524 2.953", "Ga 2.905 -1.527 0.635", "Ga 2.905 1.528 0.635", "O 1.093 0.000 3.229", "Ga 1.484 1.526 -2.697", "Ga 1.484 -1.526 -2.697", "O 2.473 0.000 -2.400", "O -1.362 0.000 -3.235", "O 1.897 -3.040 0.351", "O 1.897 3.040 0.351", "O -2.757 0.000 2.400", "O -1.911 3.044 -0.680", "O -1.911 -3.044 -0.680"], "other_forms": [{"energy_over_it_eV": 0.74, "site": "Ga 4i, beside 4 O", "point_group": "m", "keeps_the_site's_symmetry": true, "dopant's_move_ang": 0.12, "bonds_ang": ["O 1.848", "O 1.894", "O 1.894", "O 1.905"], "moment_bohr_magnetons": 2.0}]}, "lattice_strain": {"method": "r²SCAN in VASP 6.6.1 (our patched build): the doped cell's stress, less the undoped cell's and corrected for the plane waves' cutoff and the forces left on its atoms, over the host's stiffness. This is the strain that would free the cell, to first order, averaged over the dopant's orientations. It includes the free carriers' own effect. The bands below are at the undoped lattice, and the gap's further change is the undoped host's under this strain, in r²SCAN.", "known_error": "Against measured lattices, for 17 dopants in Si, Ge, diamond, GaAs, GaSb and two oxides, the median error in the strain over the dopants' density was 0.25 Å³, or 9%, with every sign right, which passed our check. In those oxides, Nb's in SrTiO₃ was 1% too large, and Sn's in In₂O₃ 37% too small. It has no layered host.", "mean_linear_strain_percent": 0.09, "by_axis_percent": {"along a": 0.047, "along b": 0.14, "normal to a and b": 0.083}, "linear_strain_over_the_dopants'_density_ang3": 0.57, "gap's_further_change_eV": -0.021}, "bands": {"method": "Each method is a self-consistent run in VASP 6.6.1 (our patched build) on the structure above, with a Gaussian smearing of 0.08 eV and no spin–orbit coupling. Our own script unfolds its orbitals by projecting them on the host's Bloch states. A doped cell's band edge is where most of the weight of the host's edge state has gone, so the dopant's own states may lie in the gap beyond it. Where the dopant splits degenerate states, an edge or valley is the mean of those that fold onto one k-point of the cell. Changes are from the same cell with no dopant, and an edge's own shift is against the mean potential at the cores of the host's atoms beyond the dopant's neighbours. A share on an atom is that of the weight within all the atoms' spheres. Carriers count as free where over half of their orbital (or 35%, if that gives a whole number of them) lies on the host's few states nearest the edge, or nearly all on its nearest dozen, and the edge itself holds some. Two filled orbitals that share one such state evenly count as one. The plane waves reach 430 eV, with the PAW files Ga_d_GW, O_GW and V_sv. The array folds host states near the conduction edge onto each other, and the dopant's self-consistent potential mixes them. The scattering potential is the root-mean-square matrix element between those that first become nearly level, about 1.21 eV from the edge and 0.67 Å⁻¹ apart, times the cell's volume. Where a second band is nearly level at the same wavevector, the mean includes the element with it too, which may be zero by symmetry. In the Born approximation the rate of scattering between them goes as its square. It isn't a mobility, and says nothing of scattering between other states. It's left out where the dopant mixes them strongly with further levels. Levels are from the doped cell's valence edge, and their ranges are over the k-points that were run. The dopant's own are the states with over a quarter of their weight on it, within the energies that were looked at.", "known_error": "Which of a dopant's carriers are bound, and its own levels, weren't checked against measurements, and one dopant in a cell can't be a mixture of charge states. Mo on 6.25% of In₂O₃'s In sites has no free electrons here in HSE06, though measured Mo-doped films have 2 to 5×10²⁰ cm⁻³. In our tests on F in ZnO and Al in Si, a cutoff of 620 eV with finer grids moved the meta-GGAs' change of gap, Fermi level and mass by at most 1%. For Al in 54 atoms of Si, a finer k-mesh moved HSE06's by 3%, 1% and under 1%. The array's shape matters. For 147 dopants in two shapes of cell, scaled to one concentration, r²SCAN's change of gap differed by a median of 0.012 eV (28% of it), and for one in ten by over 0.04 eV, or more than its own size. ", "HSE06, a screened hybrid": {"k_mesh": "2×2×2, shifted off Γ", "spin": "It was started with a moment, and the array's moments are all parallel. An edge's level is the two spins' mean.", "outcome": "It gives no free carriers.", "moment_bohr_magnetons": {"cell": 2.0, "in_the_dopant's_sphere": 1.86, "in_its_neighbours'": -0.03}, "undoped_gap_eV": 4.149, "gap_change_eV": 0.124, "conduction_edge": {"shift_eV": 0.117, "weight_kept_percent": 98, "on_the_dopant_percent": 0.7, "minority_spin_over_majority_eV": 0.011}, "valence_edge": {"shift_eV": -0.008, "weight_kept_percent": 99, "on_the_dopant_percent": 0.1, "minority_spin_over_majority_eV": 0.004}, "gap_between_the_cell's_filled_and_empty_bands_at_the_k_points_run_eV": 2.586, "conduction_band_at_the_level_that_one_electron_for_each_dopant_would_reach": {"slope_over_the_undoped_band's": 0.97, "with_only_the_seven_nearest_put_down_to_the_array": 0.97, "with_the_array's_own_slowing": 0.96, "weight_kept_percent": 97, "on_the_dopant_percent": 1.0, "mostly_in_its_shell": "d", "on_the_replaced_atom_when_undoped_percent": 2.1}, "scattering_potential_for_electrons_eV_ang3": 55.0, "impurity_bands_in_the_gap": [{"spin": "majority", "mean_eV": 1.41, "range_eV": [1.39, 1.43], "filled_percent": 100, "on_the_dopant_percent": 83, "on_its_neighbours_percent": 10, "can_hold_electrons": 1}, {"spin": "majority", "mean_eV": 1.67, "range_eV": [1.65, 1.68], "filled_percent": 100, "on_the_dopant_percent": 80, "on_its_neighbours_percent": 13, "can_hold_electrons": 1}], "dopant's_own_levels": [{"shell": "d", "lies": "in the gap", "spin": "majority", "mean_eV": 1.54, "range_eV": [1.39, 1.68], "filled_percent": 100, "on_the_dopant_percent": 81}, {"shell": "d", "lies": "in the conduction band", "spin": "majority", "mean_eV": 5.19, "range_eV": [5.13, 5.2], "filled_percent": 0, "on_the_dopant_percent": 77}, {"shell": "d", "lies": "in the conduction band", "spin": "minority", "mean_eV": 6.23, "range_eV": [6.21, 6.27], "filled_percent": 0, "on_the_dopant_percent": 81}, {"shell": "d", "lies": "in the conduction band", "spin": "minority", "mean_eV": 7.15, "range_eV": [6.96, 7.37], "filled_percent": 0, "on_the_dopant_percent": 69}, {"shell": "d", "lies": "in the conduction band", "spin": "majority", "mean_eV": 7.17, "range_eV": [6.81, 7.56], "filled_percent": 0, "on_the_dopant_percent": 54}], "energies_looked_at_eV": [-1.1, 7.8], "notes": ["The cell's own gap is narrower than that between these edges, since other states lie between them."]}, "r²SCAN, a meta-GGA": {"k_mesh": "4×4×4, shifted off Γ", "spin": "It was started with a moment, and the array's moments are all parallel. An edge's level is the two spins' mean.", "outcome": "It gives no free carriers.", "moment_bohr_magnetons": {"cell": 2.0, "in_the_dopant's_sphere": 1.85, "in_its_neighbours'": -0.03}, "undoped_gap_eV": 2.964, "gap_change_eV": 0.13, "conduction_edge": {"shift_eV": 0.117, "weight_kept_percent": 97, "on_the_dopant_percent": 1.1, "minority_spin_over_majority_eV": 0.014}, "valence_edge": {"shift_eV": -0.013, "weight_kept_percent": 99, "on_the_dopant_percent": 0.1, "minority_spin_over_majority_eV": 0.003}, "gap_between_the_cell's_filled_and_empty_bands_at_the_k_points_run_eV": 0.76, "conduction_band_at_the_level_that_one_electron_for_each_dopant_would_reach": {"slope_over_the_undoped_band's": 0.97, "with_only_the_seven_nearest_put_down_to_the_array": 0.97, "with_the_array's_own_slowing": 0.96, "weight_kept_percent": 96, "on_the_dopant_percent": 1.3, "mostly_in_its_shell": "d", "on_the_replaced_atom_when_undoped_percent": 2.0}, "scattering_potential_for_electrons_eV_ang3": 44.0, "impurity_bands_in_the_gap": [{"spin": "majority", "mean_eV": 2.03, "range_eV": [2.01, 2.05], "filled_percent": 100, "on_the_dopant_percent": 87, "on_its_neighbours_percent": 7, "can_hold_electrons": 1}, {"spin": "majority", "mean_eV": 2.3, "range_eV": [2.28, 2.33], "filled_percent": 100, "on_the_dopant_percent": 84, "on_its_neighbours_percent": 9, "can_hold_electrons": 1}], "dopant's_own_levels": [{"shell": "d", "lies": "in the gap", "spin": "majority", "mean_eV": 2.16, "range_eV": [2.01, 2.33], "filled_percent": 100, "on_the_dopant_percent": 86}, {"shell": "d", "lies": "in the conduction band", "spin": "majority", "mean_eV": 3.46, "range_eV": [3.43, 3.48], "filled_percent": 0, "on_the_dopant_percent": 86}, {"shell": "d", "lies": "in the conduction band", "spin": "minority", "mean_eV": 4.65, "range_eV": [4.49, 4.85], "filled_percent": 0, "on_the_dopant_percent": 82}, {"shell": "d", "lies": "in the conduction band", "spin": "majority", "mean_eV": 5.66, "range_eV": [5.13, 6.12], "filled_percent": 0, "on_the_dopant_percent": 54}, {"shell": "d", "lies": "in the conduction band", "spin": "minority", "mean_eV": 5.92, "range_eV": [5.29, 7.17], "filled_percent": 0, "on_the_dopant_percent": 57}], "energies_looked_at_eV": [-1.2, 6.6], "notes": ["The cell's own gap is narrower than that between these edges, since other states lie between them."]}, "TASK, a meta-GGA made for band gaps": {"k_mesh": "4×4×4, shifted off Γ", "spin": "It was started with a moment, and the array's moments are all parallel. An edge's level is the two spins' mean.", "outcome": "It gives no free carriers.", "moment_bohr_magnetons": {"cell": 2.0, "in_the_dopant's_sphere": 1.98, "in_its_neighbours'": -0.16}, "undoped_gap_eV": 4.058, "gap_change_eV": 0.131, "conduction_edge": {"shift_eV": 0.117, "weight_kept_percent": 97, "on_the_dopant_percent": 0.6, "minority_spin_over_majority_eV": 0.022}, "valence_edge": {"shift_eV": -0.014, "weight_kept_percent": 99, "on_the_dopant_percent": 0.1, "minority_spin_over_majority_eV": -0.007}, "gap_between_the_cell's_filled_and_empty_bands_at_the_k_points_run_eV": 0.797, "conduction_band_at_the_level_that_one_electron_for_each_dopant_would_reach": {"slope_over_the_undoped_band's": 0.89, "with_only_the_seven_nearest_put_down_to_the_array": 0.89, "with_the_array's_own_slowing": 0.87, "weight_kept_percent": 81, "on_the_dopant_percent": 9.4, "mostly_in_its_shell": "d", "on_the_replaced_atom_when_undoped_percent": 2.1}, "impurity_bands_in_the_gap": [{"spin": "majority", "mean_eV": 2.36, "range_eV": [2.34, 2.38], "filled_percent": 100, "on_the_dopant_percent": 88, "on_its_neighbours_percent": 7, "can_hold_electrons": 1}, {"spin": "majority", "mean_eV": 2.67, "range_eV": [2.65, 2.69], "filled_percent": 100, "on_the_dopant_percent": 86, "on_its_neighbours_percent": 9, "can_hold_electrons": 1}, {"spin": "majority", "mean_eV": 3.51, "range_eV": [3.49, 3.52], "filled_percent": 0, "on_the_dopant_percent": 89, "on_its_neighbours_percent": 8, "can_hold_electrons": 1}], "dopant's_own_levels": [{"shell": "d", "lies": "in the gap", "spin": "majority", "mean_eV": 2.36, "range_eV": [2.34, 2.38], "filled_percent": 100, "on_the_dopant_percent": 88}, {"shell": "d", "lies": "in the gap", "spin": "majority", "mean_eV": 2.67, "range_eV": [2.65, 2.69], "filled_percent": 100, "on_the_dopant_percent": 86}, {"shell": "d", "lies": "in the gap", "spin": "majority", "mean_eV": 3.51, "range_eV": [3.49, 3.52], "filled_percent": 0, "on_the_dopant_percent": 89}, {"shell": "d", "lies": "in the conduction band", "spin": "minority", "mean_eV": 5.54, "range_eV": [5.46, 5.7], "filled_percent": 0, "on_the_dopant_percent": 86}, {"shell": "d", "lies": "in the conduction band", "spin": "majority", "mean_eV": 5.7, "range_eV": [5.42, 5.85], "filled_percent": 0, "on_the_dopant_percent": 70}, {"shell": "d", "lies": "in the conduction band", "spin": "minority", "mean_eV": 6.77, "range_eV": [6.15, 8.14], "filled_percent": 0, "on_the_dopant_percent": 59}], "energies_looked_at_eV": [-1.2, 7.7], "notes": ["The cell's own gap is narrower than that between these edges, since other states lie between them."]}, "LAK, a meta-GGA made for gaps and bonding": {"k_mesh": "4×4×4, shifted off Γ", "spin": "It was started with a moment, and the array's moments are all parallel. An edge's level is the two spins' mean.", "outcome": "It gives no free carriers.", "moment_bohr_magnetons": {"cell": 2.0, "in_the_dopant's_sphere": 1.85, "in_its_neighbours'": -0.02}, "undoped_gap_eV": 3.243, "gap_change_eV": 0.127, "conduction_edge": {"shift_eV": 0.115, "weight_kept_percent": 96, "on_the_dopant_percent": 1.5, "minority_spin_over_majority_eV": 0.015}, "valence_edge": {"shift_eV": -0.012, "weight_kept_percent": 99, "on_the_dopant_percent": 0.1, "minority_spin_over_majority_eV": 0.003}, "gap_between_the_cell's_filled_and_empty_bands_at_the_k_points_run_eV": 1.088, "conduction_band_at_the_level_that_one_electron_for_each_dopant_would_reach": {"slope_over_the_undoped_band's": 0.97, "with_only_the_seven_nearest_put_down_to_the_array": 0.97, "with_the_array's_own_slowing": 0.96, "weight_kept_percent": 96, "on_the_dopant_percent": 1.3, "mostly_in_its_shell": "d", "on_the_replaced_atom_when_undoped_percent": 2.1}, "scattering_potential_for_electrons_eV_ang3": 44.0, "impurity_bands_in_the_gap": [{"spin": "majority", "mean_eV": 1.97, "range_eV": [1.95, 1.99], "filled_percent": 100, "on_the_dopant_percent": 87, "on_its_neighbours_percent": 7, "can_hold_electrons": 1}, {"spin": "majority", "mean_eV": 2.25, "range_eV": [2.23, 2.28], "filled_percent": 100, "on_the_dopant_percent": 85, "on_its_neighbours_percent": 10, "can_hold_electrons": 1}], "dopant's_own_levels": [{"shell": "d", "lies": "in the gap", "spin": "majority", "mean_eV": 2.11, "range_eV": [1.95, 2.28], "filled_percent": 100, "on_the_dopant_percent": 86}, {"shell": "d", "lies": "in the conduction band", "spin": "majority", "mean_eV": 3.62, "range_eV": [3.56, 3.65], "filled_percent": 0, "on_the_dopant_percent": 86}, {"shell": "d", "lies": "in the conduction band", "spin": "minority", "mean_eV": 4.93, "range_eV": [4.75, 5.15], "filled_percent": 0, "on_the_dopant_percent": 81}, {"shell": "d", "lies": "in the conduction band", "spin": "majority", "mean_eV": 5.87, "range_eV": [5.37, 6.37], "filled_percent": 0, "on_the_dopant_percent": 55}, {"shell": "d", "lies": "in the conduction band", "spin": "minority", "mean_eV": 6.15, "range_eV": [5.53, 7.49], "filled_percent": 0, "on_the_dopant_percent": 59}], "energies_looked_at_eV": [-1.2, 6.9], "notes": ["The cell's own gap is narrower than that between these edges, since other states lie between them."]}, "agreement": "The methods agree on the number of free carriers. At the undoped lattice the gap widens in HSE06, r²SCAN, TASK and LAK."}, "run_times": ["PBEsol relaxation of a doped cell in VASP, 24 runs (30 to 60 atoms): 110 to 1,999 s each on 8 vCPUs (AMD EPYC, Intel Xeon).", "r²SCAN relaxation of a doped cell in VASP, 8 runs (30 to 60 atoms): 856 to 4,368 s each on 32 vCPUs (AMD EPYC, Intel Xeon).", "r²SCAN stress of the doped cell in VASP (60 atoms): 2,391 s on 32 vCPUs (AMD EPYC).", "r²SCAN stress of the undoped cell in VASP (60 atoms): 1,383 s on 32 vCPUs (AMD EPYC).", "r²SCAN bands of the doped cell in VASP (60 atoms): 2,180 s on 32 vCPUs (AMD EPYC).", "r²SCAN bands of the undoped cell in VASP (60 atoms): 1,016 s on 32 vCPUs (AMD EPYC).", "TASK bands of the doped cell in VASP (60 atoms): 2,604 s on 32 vCPUs (AMD EPYC).", "TASK bands of the undoped cell in VASP (60 atoms): 1,125 s on 32 vCPUs (AMD EPYC).", "LAK bands of the doped cell in VASP (60 atoms): 2,112 s on 32 vCPUs (AMD EPYC).", "LAK bands of the undoped cell in VASP (60 atoms): 1,066 s on 32 vCPUs (AMD EPYC).", "HSE06 bands of the doped cell in VASP (60 atoms): 15,196 s on 32 vCPUs (Intel Xeon).", "HSE06 bands of the undoped cell in VASP (60 atoms): 4,177 s on 32 vCPUs (AMD EPYC)."]}